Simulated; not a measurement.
{"formula": "BaInSn6", "space_group": "Amm2", "property": "Mössbauer parameters", "of": {"nucleus": "119Sn"}, "method": {"name": "r²SCAN", "program": "dft", "known_error": "In our tests its isomer shifts missed 27 measured ones by 0.12 mm/s on average, and its splittings were typically a quarter off, and too large for tin(II)."}, "notes": ["The parameters are for atoms at rest. Velocities are for the γ ray of 23.87 keV. The splitting has the sign of eQVzz, for the excited level's tabulated quadrupole moment Q of −132 mb (Stone, IAEA, INDC(NDS)-0833, 2021). A site's number counts its element's sites in the structure's order.", "The isomer shift is against CaSnO₃ or SnO₂, from the density at the nucleus by a straight line that is fitted to the measured shifts of 27 sites. How well it ranks similar crystals hasn't been tested.", "Spin–orbit coupling is left out, which can move the gradients at and beside In and Sn. In our tests it moved some heavy elements' by next to nothing, and Bi's in Bi₂Se₃ by over half.", "Where the asymmetry is near 1, the signs and Vzz's axis say little.", "The remaining notes are on the crystal's structure and ground state.", "r²SCAN puts grey tin, the reference for Sn, about 0.1 eV per atom too far below white tin, the metal (against the real difference in Mehl et al., arXiv:2010.07168). So a metal's formation energy can be about 0.1 eV too high for each Sn atom, as our fit to measured intermetallics also finds, with a wide scatter. That changes its energy above the hull only where elemental Sn is a competing phase."], "structure": {"cell": {"a": 4.584, "b": 8.541, "c": 12.434}, "sites": [["Ba", "2a", 0, 0, 0], ["In", "2b", 0.5, 0, 0.2455], ["Sn", "2a", 0, 0, 0.4435], ["Sn", "2b", 0.5, 0, 0.7808], ["Sn", "4d", 0, 0.2479, 0.7525], ["Sn", "4e", 0.5, 0.1872, 0.5731]], "relaxed_in": "r²SCAN", "starting_structure": "a calculated one from the Alexandria database"}, "values": {"sites": {"Sn1": {"isomer_shift_mm_per_s": 2.67, "quadrupole_splitting_mm_per_s": -0.3, "Vzz_1e21_V_per_m2": 3.21, "asymmetry": 0.9, "Vzz_axis": "along c"}, "Sn2": {"isomer_shift_mm_per_s": 2.42, "quadrupole_splitting_mm_per_s": 0.55, "Vzz_1e21_V_per_m2": -5.97, "asymmetry": 0.82, "Vzz_axis": "along c"}, "Sn3": {"isomer_shift_mm_per_s": 2.55, "quadrupole_splitting_mm_per_s": 1.09, "Vzz_1e21_V_per_m2": -12.9, "asymmetry": 0.33, "Vzz_axis": "at 60° to its shortest bond (to Sn)"}, "Sn4": {"isomer_shift_mm_per_s": 2.63, "quadrupole_splitting_mm_per_s": -0.75, "Vzz_1e21_V_per_m2": 8.82, "asymmetry": 0.38, "Vzz_axis": "at 67° to its shortest bond (to Sn)"}}, "mean_isomer_shift_mm_per_s": 2.58}, "ground_state": {"method": "r²SCAN", "program": "dft", "energy_above_hull_meV_per_atom": 118, "magnetic_order": "none"}, "notes_on_the_results": {"notes": ["At Sn1, a coarser mesh of k-points changes the quadrupole splitting by 0.01 mm/s.", "By Löwdin's projections, Sn2's valence shell holds 1.50 s and 2.51 p electrons, of which the p orbital along the axis of Vzz holds 0.88 electrons, and the two across it 0.81 each on average; Sn3's valence shell holds 1.53 s and 2.47 p electrons, of which the p orbital along the axis of Vzz holds 0.93 electrons, and the two across it 0.77 each on average; Sn4's valence shell holds 1.57 s and 2.40 p electrons, of which the p orbital along the axis of Vzz holds 0.72 electrons, and the two across it 0.84 each on average. These counts move charge from anions to cations, so they compare only between sites with like neighbours, and to about 0.03 electron. In our tests an imbalance of under 0.2 electron followed the gradient poorly. In a few test crystals an s electron was worth about +3.6 mm/s of shift, and a p electron −0.4."]}, "run_times": {"this_property": ["r²SCAN single point with electric field gradients, 2 runs (8 atoms): 19 s (792 k-points) and 37 s (1,792 k-points) on 16 vCPUs (AMD EPYC).", "r²SCAN single point (8 atoms, 336 k-points): 39 s on 4 vCPUs (AMD EPYC).", "Together these used 18 vCPU-minutes."]}}